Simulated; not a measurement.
{"formula": "Ni5SnS", "space_group": "P4/mmm", "property": "orbital make-up of the electronic states", "method": {"name": "r²SCAN, with Löwdin's projections of the states", "program": "our DFT code", "known_error": "In our tests on 61 crystals, our DFT code and VASP agreed within 0.05 eV on a centre and 1 point on a share nine times in ten, but another choice of orbitals often changes a share by 10 to 60% of itself, and typically moves a centre by 0.1 eV, or by 0.3 for an early metal's d and 0.7 for a metal's p."}, "notes": ["Our DFT code projects the states on free atoms' orbitals, made orthogonal by Löwdin's method, and our own script averages over energy, so counts and shares are approximate.", "A shell's centre is the mean energy of the middle 80% of its filled states, over all its element's atoms, and its marks are the means around their 10% and 90% points. Its count includes its share of the bonds, so a formally empty shell has one too.", "Energies are from the Fermi level, and states are counted down to −12 eV, or −17 for Sn 5s, Sn 5p and S 3p. A shell may have gaps between its marks, so its centre is a mean and needn't be a level. Weight in a distant band can pull a mark far out, and the centre too.", "Densities of states are of both spins, and are converged to about 5%, except beside narrow peaks and in dips. Those at the Fermi level are averaged over about 0.1 eV, so beside a steep edge they take in its tail.", "The rest of the states lies in shells that aren't named, such as most elements' outer s, or in no orbital, as between the atoms. Most metals' empty p shells aren't projected on, so their neighbours' counts and shares take in part of that weight.", "These states are calculated without spin–orbit coupling, which would split Sn 5p."], "caution": "The crystal's structure or ground state is in some doubt; see the notes after the results.", "values": {"filled_shells": {"Ni 3d": {"electrons_per_atom": 8.9, "centre_eV": -2.17, "lower_mark_eV": -4.0, "upper_mark_eV": -0.9}, "Sn 5s": {"electrons_per_atom": 1.4, "centre_eV": -9.13, "lower_mark_eV": -10.9, "upper_mark_eV": -4.7}, "Sn 5p": {"electrons_per_atom": 3.1, "centre_eV": -4.66, "lower_mark_eV": -7.3, "upper_mark_eV": -2.0}, "S 3p": {"electrons_per_atom": 4.6, "centre_eV": -7.27, "lower_mark_eV": -8.4, "upper_mark_eV": -3.3}}, "states_at_the_fermi_level_per_eV_per_atom": 0.63, "mean_states_per_eV_per_atom_in_ranges_from_the_fermi_level": {"−1.5 to 0 eV": 1.32, "−0.3 to 0 eV": 0.61, "0 to 0.3 eV": 0.7, "0 to 1.5 eV": 0.44}, "shares_at_the_fermi_level_percent": {"Ni 3d": 75, "Sn 5p": 9, "S 3p": 7, "Sn 5s": 1, "the rest": 8}, "states_at_the_fermi_level_per_eV_per_atom_of_its_element": {"Ni 3d": 0.67, "Sn 5s": 0.036, "Sn 5p": 0.39, "S 3p": 0.33}}, "structure": {"cell": {"a": 3.681, "c": 6.309}, "sites": [["Ni", "1a", 0, 0, 0], ["Ni", "4i", 0, 0.5, 0.2974], ["Sn", "1c", 0.5, 0.5, 0], ["S", "1b", 0, 0, 0.5]], "relaxed_in": "r²SCAN", "starting_structure": "a calculated one from the Alexandria database"}, "ground_state": {"method": "r²SCAN", "program": "our DFT code", "energy_above_hull_meV_per_atom": 38, "magnetic_order": "ferromagnetic", "kind_of_order_is_decided_in_this_method": false}, "notes_on_the_results": {"notes": ["Within 1.5 eV of the Fermi level the density of states, per eV and atom and averaged over about 0.1 eV, is highest (3.55) at −1.45 eV. It stays above half of that from −2.38 to −1.18 eV, which reaches beyond those 1.5 eV. Within 1.5 eV of the Fermi level it is lowest (0.16) at the upper end of that range.", "The remaining notes are on the crystal's structure and ground state.", "The magnetic order is undecided, since the lowest states are too close to rank with confidence. DFT often gives a metal weak moments that the real one lacks, so this one's may not be real."]}, "run_times": {"this_property": ["Our DFT code, r²SCAN single point with density of states (7 atoms, 600 k-points, 3,564-point k-mesh for the density of states, spin-polarised): 37 s on 16 vCPUs (AMD EPYC)."]}}